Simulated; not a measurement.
{"formula": "Au2Zn4Sn", "space_group": "P4_2/mnm", "property": "optical response and colour of a metal", "method": {"name": "r²SCAN", "program": "dft", "known_error": "In our tests on 21 metals, its reflectance near 633 nm missed the measured one by 4 percentage points in the median, but by 19 to 28 in copper, TiN and AuAl₂, and in an earlier test by 38 in VN."}, "notes": ["The spectrum is that of independent particles, without local fields or spin–orbit coupling. The free electrons' damping isn't calculated, but taken as 0.1 eV. The transitions between bands are smeared by 0.1 eV, and their lifetimes, which would smooth peaks and dips, are left out.", "A reflectance is a flat surface's at normal incidence, and the colour is that of its mirror reflection in daylight. They and ε are means over polarisations. The film is free-standing and has that mean ε, and the sunlight is AM1.5G. The sphere is far smaller than the wavelength, and a value for a range is a mean over photon energy.", "r²SCAN puts the filled d bands of Au too high, so any transitions from them begin too low, in a true metal by some tenths of an eV.", "The lowest plasmon is taken as the first energy at which ε₁ rises through zero with an ε₂ under 2, or under 5 if that zero is sharp. The strongest peak of energy loss can lie far higher. Over 8 eV ε₁ often grazes zero, so the plasmon can be many eV wide, and another zero could have counted. Its energy hasn't been tested against measurement."], "caution": "The crystal's structure or ground state is in some doubt; see the notes after the results.", "structure": {"cell": {"a": 8.646, "c": 3.351}, "sites": [["Au", "4f", 0.2949, 0.2949, 0], ["Zn", "8i", 0.1629, 0.5669, 0], ["Sn", "2a", 0, 0, 0]], "relaxed_in": "r²SCAN", "starting_structure": "a calculated one from the Alexandria database"}, "values": {"unscreened_plasma_energy_of_free_electrons_eV": 5.78, "least_unscreened_plasma_energy_over_polarisations_eV": 5.67, "polarisation_of_plasmon_and_onset": "none, as they are those of the mean ε", "lowest_plasmon_eV": 12.1, "interband_onset_eV": null, "reflectance_percent": {"450 nm": 75, "550 nm": 77, "633 nm": 78, "650 nm": 78}, "permittivity_at_633_nm": {"ε1": -26, "ε2": 24}, "interband_ε2": {"0.5 eV": 155, "0.75 eV": 128, "1 eV": 72, "1.25 eV": 45, "1.5 eV": 37, "2 eV": 22, "3 eV": 11, "5 eV": 3.4}, "plasmonic_quality_−ε1/ε2_at_633_nm": 1.1, "colour_CIELAB": {"L*": 90, "a*": 0, "b*": 2, "C*": 2}, "sunlight_absorbed_by_an_opaque_piece_percent": 21, "daylight_through_a_10_nm_film_percent": 17, "width_of_hyperbolic_range_eV": 0.0, "absorption_of_a_small_sphere_in_water_um2_per_um3": {"400 to 700 nm": 10, "700 to 1350 nm": 2.2}, "mean_interband_ε2_from_800_to_2500_nm": 83}, "ground_state": {"method": "r²SCAN", "program": "dft", "energy_above_hull_meV_per_atom": 99, "magnetic_order": "none"}, "notes_on_the_results": {"notes": ["The free electrons' plasma energy is 5.78 eV (5.7 across c and 6.0 along c). With the transitions between bands, the lowest plasmon lies at 12.10 eV, where the mean ε₁ rises through zero and ε₂, with the free electrons' part, is 1.2.", "The mean ε₂ of the transitions between bands is already over 1 at 0.3 eV, the lowest energy that is looked at, so no onset is given. A clear window, in which it stays under 1 just above the plasmon, is looked for only where the plasmon lies under 5 eV.", "At 633 nm, depending on the polarisation, it reflects 76% across c and 83% along c, a contrast of 7 points.", "The absorption of a small sphere of it in water has no strong, clear peak between 0.5 and 5 eV, but rises to 153 μm² per μm³ by 5 eV. The sphere's plasmon needs ε₁ near −3.5 and a small ε₂.", "The remaining notes are on the crystal's structure and ground state.", "Started from a learned potential's guess instead, DFT relaxes the crystal into another form, with space group P4_2/mnm and 17.73 Å³ per atom, which is 15 meV per atom lower, and which the energy above the hull doesn't count."]}, "run_times": {"this_property": ["r²SCAN single point with independent-particle optics (14 atoms, 252 k-points, 63-point k-mesh for the optics, 176 bands, k·p interpolation between the k-points): 66 s on 4 vCPUs (AMD EPYC)."]}}